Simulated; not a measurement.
{"fragment": "Pt(PF3)", "formula": "PtPF3", "covered_by": "Pt*, 20 in the cell, or 12.7 a nm²", "face": "PtSi(011)", "about": "Part of a network of reactions for the thermal atomic layer deposition of PtSi on itself. The slab was cut from the crystal at rev-vdW-DF2's lattice (a = 5.657, b = 3.626, c = 5.967 Å), and is 8.2 Å thick, with its lowest 50% of atoms held and Si outermost. In rev-vdW-DF2 it had the lowest surface energy of 37 endings of 9 low-index faces that aren't polar, each in its smallest cell, at chemical potentials midway between those of the film's equilibria with its two neighbouring solids. In rev-vdW-DF2's tests of this slab with Cl, CO and an adatom, a finer k-mesh than the energies' moved an energy of adsorption by up to 0.02 eV (1.4%), and more held layers by 0.11 eV (9.7%), where the percentages are of those energies' mean size.", "method": "Plane-wave PAW DFT in our DFT code. rev-vdW-DF2 made the structures and vibrations, from starts that learned potentials proposed, and r²SCAN+rVV10, optB88-vdW and RPBE are single points on those structures. optB88-vdW is close kin to rev-vdW-DF2, so their agreement shows little. RPBE has no dispersion, so it binds large fragments too weakly, to the slab and to each other. A star marks what is adsorbed. Energies are electronic, with no zero-point energy unless they say so. PET-MAD ran with D3 dispersion. The slab is Pt48Si48, with its lowest 48 atoms held, in a cell of 1.58 nm² by 27.5 Å, with a dipole correction. Its k-mesh is 2×2 shifted for structures and 2×2 shifted for energies, which are extrapolated from a Gaussian smearing of 0.2 eV. Each energy had a search for lower electronic states. rev-vdW-DF2's also tested for a magnet, and the other methods have spin only where it found one. In a bond or a structure the slab's atoms are marked (s) and the layer's (l), and z is from the slab's highest atom under the layer alone. Atoms count as bonded within 1.22 times the sum of their covalent radii plus 0.1 Å, and hollows of different stacking aren't told apart. Wavenumbers are with the slab held still, so by the reduced mass the stretch of a bond to one of its atoms is too low, by up to about half where that atom is much the lighter. The layer is held still too, so the stretch of a heavy atom's bond to one of its light atoms can be several times too low. The layer serves as the surface. Its atoms stay near their places in the lowest arrangement found in which all touch the slab, and none of the slab's moves by over about 1.8 Å. Each energy is taken against that layer alone. Whatever the equation names is added to the whole layer. Whether such a layer would form, or last at a process's temperature, isn't tested here.", "the_layer_alone_in_rev-vdW-DF2": {"copies_by_their_bonds": {"Pt to 1 Pt and 2 Si": 8, "Pt to 2 Pt and 2 Si": 4, "Pt to 1 Pt and 1 Si": 4, "Pt to 3 Pt and 2 Si": 4}, "contacts_of_bonding_length_between_copies": {"Pt–Pt": 40}, "it_rebuilds_the_face": "It moves atoms of the slab by up to about 1.8 Å."}, "known_errors": ["Against 9 binding energies of H, O and small molecules on Ru, Rh and Ir, derived from measurements, the mean absolute error was 0.33 eV (29% of the mean size) in rev-vdW-DF2, 0.49 (43%) in r²SCAN+rVV10, 0.33 (29%) in optB88-vdW and 0.29 (25%) in RPBE. In rev-vdW-DF2, all of them were too strong. RPBE's error is mostly that of NH₃ and two alkanes, which it binds too weakly or not at all. In rev-vdW-DF2, 7 differences between them of over 0.2 eV (0.61 on average) were 25% off, and 100% had the right sign. So rev-vdW-DF2 missed our pass mark (0.2 eV and 25%, with differences under 50% off and 85% right in sign). Trends between faces are barely tested. No measured case had a halogen, a precursor or a large ligand, or was on Mo or a compound.", "In all 26 whole reactions that were checked against tabulated enthalpies (of metal halides, carbonyls and RuO₄), all four methods put the way from the gaseous precursor to the film too far uphill, by a mean 1.6 to 1.9 eV a molecule (47% to 57% of the mean size). Their spread doesn't show this error, and how it's shared among the steps is unknown.", "That check is of clean faces. Among spectators only two values were checked, water's binding among O on Ru and CO's barrier to burning among O on Rh (with 0.44 of a layer, against the measured 0.5), and the mean absolute error was 0.18 eV (20% of the mean size) in rev-vdW-DF2, 0.33 (37%) in r²SCAN+rVV10, 0.18 (21%) in optB88-vdW and 0.27 (30%) in RPBE. These are too few for a pass.", "A lower arrangement may exist. A fragment that is no step's reactant has seldom had such a start.", "Of 161 random states and tops on covered faces, a search twice as long from another seed found one lower by over 0.1 eV for 29 (18%), by 1.12 eV at most, and only a higher one for 25. It found one for 1 of the 2 that had none.", "In 14 random cases with no spin in the narrower cells, VASP's r²SCAN+rVV10 gave the saddles' heights over their two ends within 0.008 eV of this program's on average (1.0% of their mean size), and 0.04 eV at worst."], "search": "The learned potential PET-MAD relaxed 112 starts, and then 96 changes to the lowest. Another learned potential relaxed the lowest again, with more starts. DFT relaxed 5 of the proposed structures.", "reaction": "Pt(solid) + 3 HF(g) + PH3(g) → Pt(PF3)* + 3 H2(g)", "its_energy_eV": {"covered": {"rev-vdW-DF2": -2.9, "r²SCAN+rVV10": -3.27, "optB88-vdW": -3.03, "RPBE": -2.22, "range": "1.05 eV, 37% of their mean size (0.37 eV without RPBE)", "signs": "agree"}, "clean": {"rev-vdW-DF2": -2.77, "r²SCAN+rVV10": -3.21, "optB88-vdW": -2.9, "RPBE": -2.38}}, "rise_from_the_clean_face_eV": {"rev-vdW-DF2": -0.13, "r²SCAN+rVV10": -0.06, "optB88-vdW": -0.12, "RPBE": 0.17, "range": "0.30 eV, 250% of their mean size (0.07 eV without RPBE)", "signs": "differ, but only by RPBE's"}, "in_rev-vdW-DF2": {"bonded": "Pt to 4 Pt and 1 Si", "bonded_on_the_clean_face": "Pt to 2 Pt and 2 Si", "bonds_to_the_slab_Å": {"Pt1–Si(s)": [2.46], "Pt1–Pt(l)": [2.63, 2.65, 2.81, 3.01]}, "own_bonds_Å": {"Pt1–P3": 2.15, "F2–P3": 1.57, "P3–F4": 1.57, "P3–F5": 1.57}, "bader_charge_e": -0.16, "bader_charges_e": {"Pt1": -0.35, "F2": -0.79, "P3": 2.55, "F4": -0.79, "F5": -0.79}, "work_function_eV": {"the_layer_alone": 5.42, "with_it": 5.47}, "wavenumbers_cm-1": "14 22 23 63 101 108 191 198 253 346 353 504 840 846 851", "structure_Å": "Pt1 0.00 0.00 1.72; F2 1.71 1.05 4.23; P3 0.32 0.48 3.80; F4 -0.61 1.55 4.48; F5 0.20 -0.66 4.88; Si(s) 1.06 -2.00 0.77; Pt(l) -2.31 1.35 0.36; Pt(l) -0.53 -0.76 -0.74; Pt(l) 0.41 1.93 -0.05; Pt(l) -1.23 -2.49 1.29"}, "doubts": ["Some of these results are doubtful; see the notes after them."], "notes_on_the_results": {"doubts": ["Pt(PF3)* moves distant atoms of the slab or the layer by up to 1.07 Å, so its energy may include a change of the face itself.", "In rev-vdW-DF2 1 of 5 starts of Pt(PF3)* didn't stay as they were. The lowest of those moved an atom of the surface by 2.7 Å, 1.27 eV below the given state, which may be short-lived.", "The layer itself may not last. In rev-vdW-DF2 a structure of it in which one of the slab's atoms left its site lay 0.66 eV lower, and was set aside."]}, "run_times": ["a search for a fragment's layers with the learned potential PET-MAD (128 atoms): 9,086 s on 16 vCPUs (AMD EPYC).", "anneals by molecular dynamics, and relaxations with a learned potential, and not DFT (116 atoms): 107 s on one shared H100.", "relaxations with a learned potential, and not DFT, 2 runs (116 to 121 atoms): 4 to 30 s each on one shared H100.", "rev-vdW-DF2 relaxation of a slab in our DFT code, 9 runs (116 to 121 atoms): 133 to 886 s each on 16 vCPUs (AMD EPYC, Intel Xeon).", "rev-vdW-DF2 single point on a slab in our DFT code, with a search for lower electronic states, 6 runs (116 to 121 atoms): 68 to 621 s each on 16 vCPUs (AMD EPYC, Intel Xeon).", "a search for a fragment's poses with the learned potential PET-MAD (121 atoms): 1,247 s on 16 vCPUs (AMD EPYC).", "r²SCAN+rVV10 single point on a slab in our DFT code, with a search for lower electronic states, 3 runs (116 to 121 atoms): 234 to 448 s each on 16 vCPUs (AMD EPYC, Intel Xeon).", "optB88-vdW single point on a slab in our DFT code, with a search for lower electronic states, 3 runs (116 to 121 atoms): 56 to 127 s each on 16 vCPUs (AMD EPYC, Intel Xeon).", "RPBE single point on a slab in our DFT code, with a search for lower electronic states, 3 runs (116 to 121 atoms): 47 to 69 s each on 16 vCPUs (AMD EPYC, Intel Xeon).", "rev-vdW-DF2 force constants of an adsorbate by finite differences in our DFT code (121 atoms): 1,772 s on 16 vCPUs (Intel Xeon)."]}